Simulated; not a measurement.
{"formula": "Ba3Au4Ge2", "space_group": "C2/m", "property": "orbital make-up of the electronic states", "method": {"name": "r²SCAN, with Löwdin's projections of the states", "program": "our DFT code", "known_error": "In our tests on 61 crystals, our DFT code and VASP agreed within 0.05 eV on a centre and 1 point on a share nine times in ten, but another choice of orbitals often changes a share by 10 to 60% of itself, and typically moves a centre by 0.1 eV, or by 0.3 for an early metal's d and 0.7 for a metal's p."}, "notes": ["Our DFT code projects the states on free atoms' orbitals, made orthogonal by Löwdin's method, and our own script averages over energy, so counts and shares are approximate.", "A shell's centre is the mean energy of the middle 80% of its filled states, over all its element's atoms, and its marks are the means around their 10% and 90% points. Its count includes its share of the bonds, so a formally empty shell has one too.", "Energies are from the Fermi level, and states are counted down to −12 eV, or −17 for Ba 5p, Ge 4s and Ge 4p. A shell may have gaps between its marks, so its centre is a mean and needn't be a level. Weight in a distant band can pull a mark far out, and the centre too.", "Densities of states are of both spins, and are converged to about 5%, except beside narrow peaks and in dips. Those at the Fermi level are averaged over about 0.1 eV, so beside a steep edge they take in its tail.", "The rest of the states lies in shells that aren't named, such as most elements' outer s, or in no orbital, as between the atoms. Most metals' empty p shells aren't projected on, so their neighbours' counts and shares take in part of that weight.", "The empty d shell of Ba is projected on for the shares, and not for the counts.", "The d shell of Ba is wide enough to take in part of the neighbours' states, so its weight at the Fermi level can be too high.", "These states are calculated without spin–orbit coupling, which would split Au 5d and Ba 5p."], "values": {"filled_shells": {"Ba 5p": {"electrons_per_atom": 6.0, "centre_eV": -13.63, "lower_mark_eV": -13.8, "upper_mark_eV": -13.3}, "Au 5d": {"electrons_per_atom": 9.7, "centre_eV": -4.47, "lower_mark_eV": -5.4, "upper_mark_eV": -3.3}, "Ge 4s": {"electrons_per_atom": 1.7, "centre_eV": -8.07, "lower_mark_eV": -9.2, "upper_mark_eV": -2.5}, "Ge 4p": {"electrons_per_atom": 3.6, "centre_eV": -2.01, "lower_mark_eV": -5.5, "upper_mark_eV": -0.2}}, "states_at_the_fermi_level_per_eV_per_atom": 0.54, "mean_states_per_eV_per_atom_in_ranges_from_the_fermi_level": {"−1.5 to 0 eV": 0.52, "−0.3 to 0 eV": 0.67, "0 to 0.3 eV": 0.36, "0 to 1.5 eV": 0.5}, "shares_at_the_fermi_level_percent": {"Ge 4p": 50, "Ba 5d": 24, "Au 5d": 10, "Ge 4s": 1, "the rest": 15}, "states_at_the_fermi_level_per_eV_per_atom_of_its_element": {"Ba 5d": 0.39, "Au 5d": 0.12, "Ge 4s": 0.036, "Ge 4p": 1.22}}, "structure": {"cell": {"a": 12.28, "b": 4.582, "c": 9.214, "beta": 99.58}, "sites": [["Ba", "2a", 0, 0, 0], ["Ba", "4i", 0.3309, 0, 0.3316], ["Au", "4i", 0.0564, 0, 0.3802], ["Au", "4i", 0.2841, 0, 0.9302], ["Ge", "4i", 0.3949, 0, 0.7136]], "relaxed_in": "r²SCAN", "starting_structure": "a calculated one from the Alexandria database"}, "ground_state": {"method": "r²SCAN", "program": "our DFT code", "energy_above_hull_meV_per_atom": 41, "magnetic_order": "none"}, "notes_on_the_results": {"notes": ["Within 1.5 eV of the Fermi level the density of states, per eV and atom and averaged over about 0.1 eV, is highest (0.86) at +1.40 eV. Within 1.5 eV of the Fermi level it is lowest (0.20) at −1.40 eV."]}, "run_times": {"this_property": ["Our DFT code, r²SCAN single point with density of states, 2 runs (9 atoms, 256 k-points, 1,800-point k-mesh for the density of states): 60 to 62 s each on 16 vCPUs (AMD EPYC).", "Of these, the runs added for the analysis of the shells (methods run: r²SCAN) used 16 vCPU-minutes.", "Of these, the runs added for the analysis of the Fermi level (methods run: r²SCAN) used 17 vCPU-minutes.", "A calculation may also rest on runs that weren't added for it."]}}